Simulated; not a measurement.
{"formula": "Tl2Hg3S4", "space_group": "C2/c", "property": "relaxed structure and ground state", "method": {"name": "vdW-DF2", "program": "VASP 6.6.1", "in_general": "The crystal is relaxed with density functional theory in VASP, a plane-wave PAW code, using vdW-DF2, a nonlocal van der Waals functional, with spin. DFT starts from a learned potential's guess (PET-MAD or PET-OMat) where that lies near the starting structure, and from the starting structure too where the guess goes far. A few collinear magnetic orders are tried wherever a moment survives, and the relaxation keeps the starting symmetry unless such an order lowers it. All this is at 0 K, for perfectly ordered crystals, without zero-point energy, spin–orbit coupling or a Hubbard U. VASP gives the energies, forces and stresses, and our own optimiser moves the atoms and the cell, with the stress corrected for the finite cutoff.", "caveats": ["Spin–orbit coupling, which is left out, may narrow this gap. In our tests on 202 insulators with thallium, pooled over methods from PBE and r²SCAN to hybrids and G₀W₀, it took 0.15 eV off the gap in the median, and up to 1.0."]}, "structure": {"cell": {"a": 12.295, "b": 7.001, "c": 14.139, "beta": 110.08}, "sites": [["Tl", "8f", 0.1996, 0.0516, 0.0638], ["Hg", "4e", 0, 0.0879, 0.25], ["Hg", "8f", 0.0637, 0.4215, 0.654], ["S", "8f", 0.0615, 0.3078, 0.4181], ["S", "8f", 0.175, 0.1515, 0.7471]], "relaxed_in": "vdW-DF2", "starting_structure": "a measured one from the Crystallography Open Database", "before_relaxation": {"space_group": "C2/c", "cell": {"a": 11.493, "b": 6.695, "c": 12.937, "beta": 114.98}, "sites": [["Tl", "8f", 0.174, 0.0785, 0.0494], ["Hg", "4e", 0, 0.1252, 0.25], ["Hg", "8f", 0.0616, 0.3869, 0.6522], ["S", "8f", 0.0871, 0.3527, 0.4256], ["S", "8f", 0.1787, 0.1093, 0.7566]]}}, "values": {"volume_Å3_per_atom": 31.75, "density_g_per_cm3": 6.62, "formation_energy_eV_per_atom": -0.192, "band_gap_eV": 1.41, "least_direct_gap_eV": 1.57, "magnetic_order": "none"}, "measured": ["Measured at an unlisted temperature: a = 11.493 Å, b = 6.695 Å, c = 12.937 Å and β = 114.98° (Johnsen et al., Chemistry of Materials, 2011; COD 4000817). The relaxed volume is 26.7% larger. In the measured cell, the relaxed fractional coordinates put the farthest atom 0.40 Å from its measured place. One Hg atom's 2 nearest S in the measured crystal lie at a mean of 2.35 Å, and in the relaxed one the same atoms lie at a mean of 2.44 Å. Either the calculation or the measurement may be at fault, since published coordinates are often much less sure than the cell."], "notes_on_the_results": {"notes": ["Relaxed Tl₂Hg₃S₄: space group C2/c, 18 atoms in the primitive cell, 31.75 Å³ per atom, 6.62 g/cm³", "Neighbours: Tl has 4 S (1 at 3.06, 1 at 3.32 and 2 at 3.33 Å) and 1 Tl at 3.75 Å [TlS₄, all to one side, with angles of 76 to 166°; 1 more S at 3.76 Å]. Hg1 has 4 S (2 at 2.71 and 2 at 2.74 Å) [HgS₄ tetrahedron, angles 105 to 112°]. Hg2 has 2 S at 2.43 and 2.44 Å (171° apart) [2 more S at 3.42 to 3.43 Å]. S1 has 2 Hg at 2.43 and 2.71 Å (97° apart) and 2 Tl at 3.33 Å. S2 has 2 Hg at 2.44 and 2.74 Å (101° apart) and 2 Tl at 3.06 and 3.32 Å. The shortest Hg–Hg distance is 3.57 Å.", "DFT ends in this structure both from the starting structure and from a learned potential's guess.", "Formation energy: −0.192 eV per atom, from hcp Tl (space group P6_3/mmc), fcc Hg (space group Fm-3m, not its usual form) and orthorhombic S₈ (space group Fddd).", "Magnetism: no moments survive from a start with parallel spins.", "Band gap (vdW-DF2): 1.41 eV, indirect, from a point near k = (0.92, 0.24, −0.73) to Γ. The least direct gap is 1.57 eV, at a point near k = (0, 0.09, 0). Spin–orbit coupling, which is left out, may narrow this gap. In our tests on 202 insulators with thallium, pooled over methods from PBE and r²SCAN to hybrids and G₀W₀, it took 0.15 eV off the gap in the median, and up to 1.0. Here k is in the reciprocal axes of the conventional cell."]}, "run_times": {"this_calculation": ["VASP, vdW-DF2 single point, 2 runs (18 atoms, 15 k-points, spin-polarised, light settings): 2.2 to 2.5 min each on 32 vCPUs (Intel Xeon).", "The learned potential PET-OMat, finite-difference Hessian to precondition DFT's relaxation, 6 runs (18 atoms): 9 to 10 s each on 4 vCPUs (AMD EPYC), summing to 57 s.", "VASP, vdW-DF2 relaxation, 6 runs (18 atoms): from 3.6 min (9 k-points, 3 steps) to 16 min (15 k-points, 10 steps) on 32 vCPUs, summing to 52 min.", "VASP, vdW-DF2 single point with band energies (18 atoms, 24 k-points, bands at 117 k-points): 11 min on 32 vCPUs (AMD EPYC).", "Together these used 36 vCPU-hours."]}}